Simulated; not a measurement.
{"formula": "GeSCl", "space_group": "Cm", "property": "electric field gradients and quadrupole couplings", "method": {"name": "r²SCAN+rVV10", "program": "dft", "known_error": "In our tests on 74 crystals, 83 quadrupole couplings of various elements lay typically 10% from the measured ones, and within 25% four times in five, though small ones can be far off."}, "notes": ["The gradients are for atoms at rest. Vzz is the tensor's principal value of largest size. A coupling is the size of eQVzz/h, for the isotope's tabulated quadrupole moment Q (Stone, IAEA, INDC(NDS)-0833, 2021). A site's number counts its element's sites in the structure's order.", "The remaining notes are on the crystal's structure and ground state.", "The gap in r²SCAN+rVV10 is typically 20 to 30% too narrow, by our tests."], "caution": "Some of these results are doubtful; see the notes after them.", "values": {"sites": {"Ge1": {"Vzz_1e21_V_per_m2": -12.8, "asymmetry": 0.3, "isotope": "73Ge", "quadrupole_coupling_size_MHz": 60.7, "highest_NQR_line_MHz": 10.0}, "Ge2": {"Vzz_1e21_V_per_m2": 3.0, "asymmetry": 0.89, "isotope": "73Ge", "quadrupole_coupling_size_MHz": 14.2, "highest_NQR_line_MHz": 2.21}, "S1": {"Vzz_1e21_V_per_m2": 10.7, "asymmetry": 0.27, "isotope": "33S", "quadrupole_coupling_size_MHz": 17.9, "highest_NQR_line_MHz": 9.07}, "S2": {"Vzz_1e21_V_per_m2": -19.5, "asymmetry": 0.52, "isotope": "33S", "quadrupole_coupling_size_MHz": 32.7, "highest_NQR_line_MHz": 17.1}, "Cl1": {"Vzz_1e21_V_per_m2": 18.4, "asymmetry": 0.04, "Vzz_axis": "towards a neighbouring Ge", "isotope": "35Cl", "quadrupole_coupling_size_MHz": 36.4, "highest_NQR_line_MHz": 18.2}, "Cl2": {"Vzz_1e21_V_per_m2": 24.5, "asymmetry": 0.02, "Vzz_axis": "towards a neighbouring Ge", "isotope": "35Cl", "quadrupole_coupling_size_MHz": 48.4, "highest_NQR_line_MHz": 24.2}}}, "structure": {"cell": {"a": 12.937, "b": 3.519, "c": 7.007, "beta": 95.69}, "sites": [["Ge", "2a", 0, 0, 0], ["Ge", "2a", 0.2806, 0, 0.788], ["S", "2a", 0.372, 0, 0.0734], ["S", "2a", 0.6733, 0, 0.7512], ["Cl", "2a", 0.0791, 0, 0.2943], ["Cl", "2a", 0.3871, 0, 0.5725]], "relaxed_in": "r²SCAN+rVV10", "starting_structure": "a calculated one from the Alexandria database"}, "ground_state": {"method": "r²SCAN+rVV10", "program": "dft", "energy_above_hull_meV_per_atom": 48, "magnetic_order": "none"}, "notes_on_the_results": {"notes": ["By Löwdin's projections, Cl1's p orbital along the axis of Vzz holds 1.56 electrons, and the two across it 1.91 each on average; Cl2's p orbital along the axis of Vzz holds 1.49 electrons, and the two across it 1.91 each on average. These counts move charge from anions to cations, so they compare only between sites with like neighbours, and to about 0.03 electron. In our tests such counts followed large changes of a gradient, but not always those of about 10%.", "Where the asymmetry is near 1, Vzz's sign and axis say little."]}, "run_times": {"this_property": ["r²SCAN+rVV10 single point with electric field gradients (6 atoms, 270 k-points): 17 s on 4 vCPUs (Intel Xeon).", "r²SCAN+rVV10 single point (6 atoms, 270 k-points): 21 s on 4 vCPUs (Intel Xeon).", "Together these used 2.5 vCPU-minutes."]}}